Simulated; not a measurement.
{"formula": "NiAl", "space_group": "Pm-3m", "property": "pair of antisites", "of": {"defect": "Al and Ni on each other's sites", "charge": 0}, "method": {"name": "r²SCAN supercell, relaxed in a fixed cell", "program": "dft", "known_error": "It wasn't checked against measurement; in seven tests a larger cell changed it by up to 0.34 eV, and may change it by more where the two atoms aren't neighbours or leave their sites."}, "notes": ["Two nearby atoms of unlike elements, from among Al and Ni, were exchanged in a supercell of 64 atoms that repeats every 9.9 Å, and all atoms were relaxed in the fixed cell."], "caution": "The crystal's structure or ground state is in some doubt; see the notes after the results.", "structure": {"cell": {"a": 2.863}, "sites": [["Ni", "1a", 0, 0, 0], ["Al", "1b", 0.5, 0.5, 0.5]], "relaxed_in": "r²SCAN", "starting_structure": "a measured one from the Crystallography Open Database"}, "values": {"energy_to_exchange_two_nearby_atoms_eV": 2.38}, "ground_state": {"method": "r²SCAN", "program": "dft", "energy_above_hull_meV_per_atom": 0, "magnetic_order": "none"}, "notes_on_the_results": {"notes": ["The pair is Al–Ni (2.48 Å), whose exchange takes 2.38 eV.", "The mean distance to the atoms that were nearest to each site goes from 2.48 to 2.49 Å with Ni on Al's site and from 2.48 to 2.56 Å with Al on Ni's site.", "A learned potential (PET-OMat) gave DFT its first guess, and found no other low minimum by pushing the atoms around this pair, leaving aside any in which it goes back.", "The remaining notes are on the crystal's structure and ground state.", "Learned potentials relaxed some other structures of this formula and put them higher, and DFT didn't calculate them, so one may still be lower."]}, "run_times": {"this_property": ["The learned potential PET-OMat, relaxations of a supercell with an antisite pair (64 atoms, 1 defect position): 25 s on 16 vCPUs (AMD EPYC).", "r²SCAN relaxation in a fixed cell, 2 runs (64 atoms, 3×3×3 k-mesh): 1.8 min (4 steps) and 2.1 min (5 steps) on 16 vCPUs (AMD EPYC).", "r²SCAN single point, 3 runs (64 atoms): from 2.6 min to 3.5 min (both of those: 3×3×3 k-mesh, spin-polarised) on 16 vCPUs (AMD EPYC), summing to 8.6 min.", "r²SCAN single point, 2 runs (2 atoms): 2 s (864 k-points) and 5 s (6,912 k-points) on 4 vCPUs (AMD EPYC).", "Together these used 3.5 vCPU-hours.", "Its runs, timed or not, include those on the perfect crystal."]}}